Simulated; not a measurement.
{"what": "The passage of one Ga atom through monolayer 1T-PtS₂ with two S vacancies, one in each face and as close as they can be.", "series": ["Metals through monolayer 1T-PtS₂ with two S vacancies, one in each face and as close as they can be (the metal changes)", "Ga through openings in monolayer 1T-PtS₂ (the opening changes)", "Ga through sheets with two chalcogen vacancies, one in each face and as close as they can be (the sheet changes)"], "method": "Plane-wave PAW DFT in our DFT code, with a smooth cutoff about 570 eV, Gaussian smearing of 0.01 eV, a dipole correction and a search for lower electronic states at each minimum and top. Structures, and every value that names no other method, are from r²SCAN+rVV10 on Γ alone, at its own lattice constant. The values of HSE06+rVV10, rev-vdW-DF2, RPBE are single points at those structures, and not their own minima or saddles. HSE06's rVV10 has our DFT code's own fitted damping. RPBE has no dispersion. Each value under energies includes the change that r²SCAN+rVV10 gave on a Γ-centred 3×3 k-mesh. The periodic cell is neutral, with one guest, and the sheet free-standing, with no substrate, metal film or field. Energies are static, with no zero-point or thermal terms, and with collinear spin and no spin–orbit coupling.", "search": "The learned potential PET-MAD-S 1.6 proposed the structures: it dropped the atom on up to ten spots of each face (or of one, where they're alike) and put it at 16 random places in the sheet, all within 3.3 Å of the defect's middle, and relaxed 15 ways through, of which 2 had their minima relaxed in DFT. The minima and tops given here were then relaxed in r²SCAN+rVV10, with every atom free and the cell fixed, the tops by a climbing elastic band. The atom was also dropped into the widest channel in r²SCAN+rVV10 itself. The path is the lowest over all those hops, which may be joined through copies by symmetry. Hops that looked far lower than the highest weren't climbed. No path was tried on which the atom stays behind in place of one of the sheet's, so a lower route may exist.", "lab_check": "The barriers are unchecked, as we found no measured one for a metal's passage through a known opening. Against related measurements, mostly on supported sheets or bulk crystals, r²SCAN+rVV10 missed two of our marks. Taking a top under the free atom's energy plus 0.3 eV as passable, it gave 4 of 5 reported outcomes (3 of them inferred with DFT's help), but not the only one that was blocked, Au at bilayer silica. For K on graphene it gave a binding 46% (0.46 eV) stronger, and a height just over 7% lower, than those on graphite, against marks of 25% and 7%. It met our marks on 6 bond lengths in graphene's holes (1.2% off on average; 4 are EXAFS fits of N-doped carbon powders) and on adatoms' sites and magnetism (5 of 6 right, but not Co's site).", "known_errors": "The search can miss a lower path or minimum. A second one, with other random starts and twice the effort, moved 5 of 58 random cases' barriers by over 0.1 eV: one down by 0.4 eV (53%), and four up by 8 to 14%. Another learned potential led DFT to a barrier over 0.1 eV lower in 2 of 27 (by 4 to 5%), and to such a deeper minimum in 1 of 28 (by 7% of its binding). Cells about twice as large moved 10 barriers by 0.05 eV on average (1.5% of their mean, but 45% of the smallest), and their binding energies by up to 7%, though the cases that depend most on the k-mesh weren't among them. In 4 cases VASP, on the same structures, differed by up to 0.02 eV in the barrier (at most 8%) and up to 0.13 eV in the binding energy (29% of that one).", "definitions": "A minimum counts if the guest has pulled none of the sheet's atoms from its place and lies within 4.1 Å of the defect's axis, or else only where no other was found. A landing is the lowest such one that an atom dropped from that side relaxed into, which can lie within the sheet, or at which the proposed paths stopped at over 1.8 Å from the middle on that side, if the way from there has the same top. A barrier is the path's top over that landing, so it leaves out the energy to get away again afterwards. The binding energy is the free atom's and the empty sheet's, less that of the deepest minimum that counts, which needn't lie on the path. A height is over the sheet's middle plane, as that lies about the atom. The solid metal is α-Ga.", "empty_sheet": {"cell": "Pt16S30", "unstrained_lattice_constant_A": 3.524, "faces_are_alike": true, "widest_straight_channel_radius_to_the_nuclei_A": 1.9, "cell_moment_muB": {"r²SCAN+rVV10": 0.0, "HSE06+rVV10": 0.0, "rev-vdW-DF2": 0.0, "RPBE": 0.0}, "highest_filled_and_lowest_empty_level_from_the_upper_vacuum_eV": {"r²SCAN+rVV10": [-6.14, -5.29], "HSE06+rVV10": [-6.33, -5.17]}, "about": "This is the lowest form that was found from starts near the plain cut. One whose atoms have hopped to other sites could be lower.", "largest_move_as_the_opening_relaxed_A": 0.17}, "free_atom_moment_muB": {"r²SCAN+rVV10": 1.0, "HSE06+rVV10": 1.0, "rev-vdW-DF2": 1.0, "RPBE": 1.0}, "outcome": "A trap lies on the path, out of which the atom has to climb about 1.2 eV in r²SCAN+rVV10, more than the barrier from above. In r²SCAN+rVV10 the opening holds the atom 1.9 eV more tightly than the perfect sheet does, so getting away costs more than passing.", "energies": {"barrier_from_above_eV": {"r²SCAN+rVV10": 0.77, "HSE06+rVV10": 0.73, "rev-vdW-DF2": 1.14, "RPBE": 1.21}, "binding_energy_eV": {"r²SCAN+rVV10": 3.67, "HSE06+rVV10": 3.8, "rev-vdW-DF2": 3.07, "RPBE": 2.33}, "top_over_the_free_atom_eV": {"r²SCAN+rVV10": -2.39, "HSE06+rVV10": -2.53, "rev-vdW-DF2": -1.82, "RPBE": -1.16}, "top_over_the_deepest_minimum_eV": {"r²SCAN+rVV10": 1.28, "HSE06+rVV10": 1.27, "rev-vdW-DF2": 1.25, "RPBE": 1.17}, "deepest_minimum_over_the_solid_metal_eV": {"r²SCAN+rVV10": -0.64}, "top_over_the_solid_metal_eV": {"r²SCAN+rVV10": 0.64}, "deepest_minimum_over_an_adatom_on_the_perfect_sheet_eV": {"r²SCAN+rVV10": -1.87, "HSE06+rVV10": -2.07, "rev-vdW-DF2": -1.29, "RPBE": -1.07}, "top_over_an_adatom_on_the_perfect_sheet_eV": {"r²SCAN+rVV10": -0.59, "HSE06+rVV10": -0.8, "rev-vdW-DF2": -0.04, "RPBE": 0.1}}, "agreement": {"barrier_from_above": "The 4 functionals span 0.48 eV (62% of r²SCAN+rVV10's value), and agree on the sign.", "binding_energy": "The 4 functionals span 1.47 eV (40% of r²SCAN+rVV10's value), and agree on the sign.", "top_over_the_free_atom": "The 4 functionals span 1.37 eV (57% of r²SCAN+rVV10's value), and agree on the sign."}, "landing_from_above": {"height_A": 2.25, "nearest_neighbours_A": {"Pt": [2.72, 2.72]}, "guest_hirshfeld_moment_muB": 0.02, "guest_bader_charge_e": 0.53, "largest_move_of_a_sheet_atom_A": 0.08, "cell_moment_muB": {"r²SCAN+rVV10": 1.0, "HSE06+rVV10": 1.0, "rev-vdW-DF2": 1.0, "RPBE": 1.0}, "highest_filled_and_lowest_empty_level_from_the_upper_vacuum_eV": {"r²SCAN+rVV10": [-5.72, -5.14], "HSE06+rVV10": [-6.09, -4.96]}}, "deepest_minimum": {"height_A": 1.13, "nearest_neighbours_A": {"Pt": [2.35, 2.35, 2.46]}, "guest_hirshfeld_moment_muB": 0.09, "guest_bader_charge_e": 0.83, "largest_move_of_a_sheet_atom_A": 0.34, "cell_moment_muB": {"r²SCAN+rVV10": 1.0, "HSE06+rVV10": 1.0, "rev-vdW-DF2": 1.0, "RPBE": 1.0}, "highest_filled_and_lowest_empty_level_from_the_upper_vacuum_eV": {"r²SCAN+rVV10": [-5.87, -5.44], "HSE06+rVV10": [-6.15, -5.36]}}, "top_of_the_path": {"height_A": 0.79, "nearest_neighbours_A": {"Pt": [2.34, 2.36], "S": [2.38]}, "guest_hirshfeld_moment_muB": 0.01, "guest_bader_charge_e": 0.86, "sheet_bonds_opened": ["Pt–S from 2.35 to 2.90 Å"], "sheet_bonds_made": ["Pt–Pt from 3.65 to 2.82 Å"], "largest_move_of_a_sheet_atom_A": 0.95, "cell_moment_muB": {"r²SCAN+rVV10": 1.0, "HSE06+rVV10": 1.0, "rev-vdW-DF2": 1.0, "RPBE": 1.0}, "highest_filled_and_lowest_empty_level_from_the_upper_vacuum_eV": {"r²SCAN+rVV10": [-5.68, -5.15], "HSE06+rVV10": [-6.06, -4.98]}, "energy_of_bending_the_sheet_alone_eV": 2.73}, "path": {"about": "From above to below, in r²SCAN+rVV10, without the finer mesh. Energies count from the landing from above, and the images' include the smearing's entropy.", "steps": [{"minimum_eV": 0.0, "height_A": 2.25, "nearest_neighbours_A": {"Pt": [2.72, 2.72]}}, {"hop": "climbed", "top_eV": 0.11, "images_height_A": [2.25, 1.99, 1.72, 1.38, 1.13], "images_eV": [0.0, 0.11, 0.03, -0.32, -0.45], "images_cell_moment_muB": [1.0, 1.0, 1.0, 1.0, 1.0]}, {"minimum_eV": -0.45, "height_A": 1.13, "nearest_neighbours_A": {"Pt": [2.35, 2.35, 2.46]}}, {"hop": "climbed", "top_eV": 0.77, "images_height_A": [1.13, 0.95, 0.79, 0.54, 0.41, 0.14], "images_eV": [-0.45, 0.07, 0.77, 0.59, -0.05, -0.03], "images_cell_moment_muB": [1.0, 1.0, 1.0, 1.0, 1.0, 1.0]}, {"minimum_eV": -0.03, "height_A": 0.14, "nearest_neighbours_A": {"S": [2.34], "Pt": [2.41, 2.42, 2.56]}}, {"hop": "climbed", "top_eV": 0.52, "images_height_A": [0.14, 0.1, -0.57, -0.87, -1.13], "images_eV": [-0.03, 0.21, 0.52, -0.17, -0.45], "images_cell_moment_muB": [1.0, 1.0, 1.0, 1.0, 1.0]}, {"minimum_eV": -0.45, "height_A": -1.13, "nearest_neighbours_A": {"Pt": [2.35, 2.35, 2.46]}}, {"hop": "a copy of another by symmetry", "top_eV": 0.11, "images_height_A": [-1.13, -1.38, -1.72, -1.99, -2.25], "images_eV": [-0.45, -0.32, 0.03, 0.11, 0.0], "images_cell_moment_muB": [1.0, 1.0, 1.0, 1.0, 1.0]}, {"minimum_eV": 0.0, "height_A": -2.25, "nearest_neighbours_A": {"Pt": [2.72, 2.72]}}], "crosses_this_far_from_the_axis_A": 0.9, "higher_paths_tops_eV": [0.87]}, "structures": {"about": "Cartesian positions in Å, from r²SCAN+rVV10, of the guest and of 24 of the sheet's atoms about its way.", "cell": [[14.094, 0.0, 0.0], [-7.047, 12.206, 0.0], [0.0, 0.0, 16.0]], "empty": ["Pt -0.80 1.38 0.00", "Pt -2.62 4.54 0.00", "S -0.84 3.47 1.19", "S -2.58 2.47 -1.19", "Pt 0.80 -1.38 0.00", "S 2.58 -2.47 1.19", "S 0.84 -3.47 -1.19", "Pt 2.59 1.50 -0.08", "S 4.33 0.50 1.22", "S 2.55 -0.49 -1.29", "Pt 0.87 4.53 -0.05", "S 2.60 3.50 1.22", "S 0.85 2.45 -1.29", "Pt 4.35 -1.51 -0.05", "S 4.42 2.55 -1.22", "S -4.42 -2.55 1.22", "Pt -4.35 1.51 0.05", "S -2.55 0.49 1.29", "S -4.33 -0.50 -1.22", "S -4.38 3.56 1.29", "Pt -0.87 -4.53 0.05", "Pt -2.59 -1.50 0.08", "S -0.85 -2.45 1.29", "S -2.60 -3.50 -1.22"], "landing_from_above": ["Ga 0.39 0.22 2.25", "Pt -0.73 1.36 0.05", "Pt -2.63 4.54 -0.01", "S -0.85 3.52 1.21", "S -2.65 2.51 -1.23", "Pt 0.81 -1.31 0.05", "S 2.62 -2.50 1.21", "S 0.85 -3.55 -1.23", "Pt 2.60 1.50 -0.08", "S 4.34 0.49 1.23", "S 2.55 -0.50 -1.27", "Pt 0.87 4.54 -0.05", "S 2.59 3.51 1.23", "S 0.84 2.46 -1.27", "Pt 4.36 -1.52 -0.05", "S 4.41 2.54 -1.21", "S -4.42 -2.55 1.21", "Pt -4.37 1.52 0.05", "S -2.56 0.49 1.27", "S -4.34 -0.49 -1.23", "S -4.38 3.56 1.28", "Pt -0.87 -4.54 0.05", "Pt -2.60 -1.50 0.07", "S -0.86 -2.46 1.28", "S -2.60 -3.51 -1.23"], "deepest_minimum": ["Ga 0.78 0.45 1.21", "Pt -1.00 1.59 0.18", "Pt -2.64 4.57 -0.04", "S -0.90 3.66 1.29", "S -2.73 2.55 -1.32", "Pt 0.88 -1.65 0.17", "S 2.73 -2.61 1.29", "S 0.84 -3.63 -1.32", "Pt 2.66 1.53 0.05", "S 4.43 0.51 1.25", "S 2.55 -0.53 -1.14", "Pt 0.88 4.58 0.01", "S 2.66 3.58 1.25", "S 0.82 2.47 -1.14", "Pt 4.41 -1.53 0.00", "S 4.50 2.60 -1.33", "S -4.42 -2.55 1.24", "Pt -4.42 1.53 0.00", "S -2.71 0.53 1.31", "S -4.32 -0.50 -1.23", "S -4.41 3.57 1.22", "Pt -0.89 -4.59 0.00", "Pt -2.58 -1.49 0.09", "S -0.89 -2.60 1.31", "S -2.60 -3.49 -1.23"], "top_of_the_path": ["Ga -0.35 0.29 0.81", "Pt -1.18 2.19 -0.31", "Pt -2.61 4.60 -0.03", "S -0.79 3.72 1.34", "S -2.97 2.60 -1.66", "Pt 0.77 -1.66 0.16", "S 2.70 -2.60 1.32", "S 0.89 -3.64 -1.23", "Pt 2.58 1.52 0.02", "S 4.35 0.52 1.24", "S 2.46 -0.54 -1.12", "Pt 0.94 4.64 0.00", "S 2.66 3.56 1.23", "S 0.87 2.59 -1.23", "Pt 4.35 -1.52 0.01", "S 4.50 2.56 -1.31", "S -4.45 -2.58 1.27", "Pt -4.37 1.51 -0.05", "S -2.63 0.40 1.44", "S -4.28 -0.56 -1.22", "S -4.36 3.54 1.20", "Pt -0.86 -4.65 0.01", "Pt -2.56 -1.61 0.13", "S -0.90 -2.72 1.36", "S -2.58 -3.54 -1.21"]}, "run_times": ["relaxation with r²SCAN+rVV10 in our DFT code (3 atoms): 8 s on 8 vCPUs (AMD EPYC).", "starting structures, relaxed by the learned potential PET-MAD-S 1.6 (46 atoms): 41 s on 4 vCPUs (AMD EPYC).", "r²SCAN+rVV10 relaxations in our DFT code, with searches for lower electronic states, 22 runs (46 to 47 atoms): 76 to 387 s each on 16 vCPUs (AMD EPYC, Intel Xeon).", "a search for resting places and paths, by the learned potential PET-MAD-S 1.6 (47 atoms): 494 s on 8 vCPUs (AMD EPYC).", "r²SCAN+rVV10 climbing elastic band in our DFT code, with a search for lower electronic states at its top, 4 runs (47 atoms): 808 to 2,067 s each on 16 vCPUs (AMD EPYC, AMD EPYC 9755, Intel Xeon).", "single points in our DFT code, with searches for lower electronic states, by r²SCAN+rVV10, rev-vdW-DF2, RPBE, 5 runs (1 to 47 atoms): 241 to 574 s each on 16 vCPUs (AMD EPYC, Intel Xeon).", "HSE06+rVV10 single point in our DFT code, started from r²SCAN+rVV10's, with searches for lower electronic states, 3 runs (47 atoms): 25 to 38 s each on one H100.", "single points in our DFT code, with searches for lower electronic states, by r²SCAN+rVV10 (46 atoms): 221 s on 16 vCPUs (AMD EPYC).", "HSE06+rVV10 single point in our DFT code, started from r²SCAN+rVV10's, with searches for lower electronic states, 2 runs (1 to 46 atoms): 26 to 42 s each on one H200.", "r²SCAN+rVV10 relaxation of the solid metal in our DFT code (4 atoms): 20 s on 8 vCPUs (AMD EPYC)."]}